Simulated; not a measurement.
{"material": "Cu(111) on MoO₂(010) (tugarinovite structure)", "family": "metal films on metallic oxides", "design": {"metal": "Cu(111)", "substrate": "MoO2(010)"}, "interface": "Cu(111) on MoO₂(010) (tugarinovite structure)", "metal_structure": "fcc", "model": "A clean film on a clean face, at 0 K. It is strained to a common cell with at least six of its atoms to a layer, and never to a smaller one or a multiple of that, even where the two lattices match, so it usually meets the face at many different sites. The work of adhesion is the work to part them, or twice the metal's surface energy if that is less. The contact angle follows from it by the Young–Dupré equation.", "method": "r²SCAN+rVV10 with PAW at 450 eV, in the DFT code. The learned potential PET-MAD searched for the face's reconstruction and the film's placing, and DFT relaxed the lowest that it found, with the ceramic's lower half held and the film's outer layers rigid. There is no dipole correction. Each material's crystal and surface energy, and an insulator's band edges, were calculated once beforehand, and aren't among this design's timed runs.", "check_against_measurements": {"summary": "No measurement of wetting was found for these crystals, so the values are unchecked. On insulating oxides and halides, the same method's changes were 0.73 J/m² off, against 0.84 for predicting none.", "properties": {}}, "known_limit": "The work to part is the strained film's, while the metal's surface energy is the unstrained one. The contact angle, the cap on the work of adhesion and any interface energy therefore mix the two, and may be biased where the strain changes the film's area by over 5%, as it does in this cell. The size of that bias wasn't calculated. There is no Hubbard U, and no spin unless the metal is a magnet, so the oxide's metal ions at the cut face may be poorly described.", "work_of_adhesion_J_per_m2": 1.1, "work_to_part_J_per_m2": 1.1, "work_to_part_before_sides_relax_J_per_m2": 2.15, "work_to_part_by_PET_MAD_J_per_m2": 0.27, "given_back_as_sides_relax_J_per_m2": {"film": 0.15, "ceramic": 0.91}, "contact_angle_degrees": 114, "metal_surface_energy_J_per_m2": 1.85, "ceramic_surface_energy_mean_of_both_faces_J_per_m2": 2.05, "first_layer_above_highest_ceramic_atom_angstrom": 1.56, "first_layer_to_nearest_ceramic_atom": {"Cu–O": {"least_angstrom": 1.9, "mean_angstrom": 2.3, "film_atoms": 16, "film_atoms_near_the_least": 11, "near_means_within_angstrom": 0.35}, "Cu–Mo": {"least_angstrom": 2.69, "mean_angstrom": 3.0, "film_atoms": 16, "film_atoms_near_the_least": 10, "near_means_within_angstrom": 0.35}}, "in_the_top_angstrom_of_a_cell_of_the_bare_face": "2 O", "area_angstrom2": 80.6, "film_principal_strains": [-0.0319, -0.0526], "angle_as_laid_between_film_shortest_in_plane_bond_and_face_shortest_repeat_degrees": 29.8, "k_mesh": [3, 3, 1], "crystals": ["MoO₂ is indexed in P21/c, with a = 5.522 Å, b = 4.864 Å, c = 5.625 Å, β = 120.2°, as DFT relaxed it. It started from the Materials Project's entry mp-559140, which PET-MAD relaxed first."], "structure_relaxed_by_PET_MAD": {"cell_angstrom": [[-0.076, -9.549, 0.0], [8.4, -4.774, 0.0], [0.0, 0.0, 29.211]], "elements": ["O", "O", "O", "O", "O", "O", "Mo", "Mo", "Mo", "Mo", "Mo", "Mo", "O", "O", "O", "O", "O", "O", "O", "O", "O", "O", "O", "O", "Mo", "Mo", "Mo", "Mo", "Mo", "Mo", "O", "O", "O", "O", "O", "O", "O", "O", "O", "O", "O", "O", "Mo", "Mo", "Mo", "Mo", "Mo", "Mo", "O", "O", "O", "O", "O", "O", "O", "O", "O", "O", "O", "O", "Mo", "Mo", "Mo", "Mo", "Mo", "Mo", "O", "O", "O", "O", "O", "O", "Cu", "Cu", "Cu", "Cu", "Cu", "Cu", "Cu", "Cu", "Cu", "Cu", "Cu", "Cu", "Cu", "Cu", "Cu", "Cu", "Cu", "Cu", "Cu", "Cu", "Cu", "Cu", "Cu", "Cu", "Cu", "Cu", "Cu", "Cu", "Cu", "Cu", "Cu", "Cu", "Cu", "Cu", "Cu", "Cu", "Cu", "Cu", "Cu", "Cu", "Cu", "Cu", "Cu", "Cu", "Cu", "Cu", "Cu", "Cu", "Cu", "Cu", "Cu", "Cu", "Cu", "Cu", "Cu", "Cu", "Cu", "Cu", "Cu", "Cu", "Cu", "Cu", "Cu", "Cu"], "positions_angstrom": [[4.262, -11.894, 5.5], [1.488, -7.12, 5.5], [7.113, -7.12, 5.5], [4.842, -9.082, 5.949], [2.067, -4.307, 5.949], [7.616, -13.856, 5.949], [0.717, -8.257, 6.766], [6.342, -8.257, 6.766], [3.568, -3.482, 6.766], [4.694, -10.72, 6.934], [1.92, -5.946, 6.934], [7.545, -5.946, 6.934], [0.892, -0.58, 7.657], [6.441, -10.129, 7.657], [3.667, -5.354, 7.657], [2.376, -7.668, 7.828], [8.002, -7.668, 7.828], [5.151, -12.443, 7.828], [2.436, -2.933, 8.226], [7.986, -12.482, 8.226], [5.211, -7.707, 8.226], [3.534, -10.074, 8.269], [0.76, -5.299, 8.269], [6.385, -5.299, 8.269], [1.974, -1.298, 9.26], [7.523, -10.847, 9.26], [4.749, -6.073, 9.26], [3.581, -8.239, 9.29], [0.807, -3.465, 9.29], [6.356, -13.014, 9.29], [1.909, -9.022, 10.223], [7.534, -9.022, 10.223], [4.76, -4.247, 10.223], [3.154, -6.62, 10.324], [0.379, -1.846, 10.324], [5.928, -11.395, 10.324], [3.176, -1.843, 10.668], [0.32, -6.627, 10.68], [5.957, -6.63, 10.676], [4.721, -9.011, 10.769], [1.933, -4.245, 10.766], [7.495, -13.789, 10.77], [0.78, -8.271, 11.667], [6.418, -8.267, 11.666], [3.609, -3.478, 11.664], [4.692, -10.833, 11.724], [1.911, -6.07, 11.734], [7.565, -6.078, 11.73], [0.863, -0.557, 12.693], [6.4, -10.101, 12.722], [3.592, -5.316, 12.715], [2.355, -7.709, 12.831], [8.004, -7.713, 12.81], [5.122, -12.472, 12.806], [2.419, -2.936, 13.184], [8.013, -12.513, 13.248], [5.239, -7.736, 13.238], [3.632, -10.091, 13.271], [0.848, -5.34, 13.308], [6.458, -5.33, 13.256], [1.93, -1.25, 14.085], [7.511, -10.785, 14.055], [4.724, -5.999, 14.022], [3.555, -8.266, 14.137], [0.775, -3.439, 14.201], [6.302, -13.026, 14.122], [2.294, -9.309, 15.324], [7.851, -9.279, 15.304], [5.013, -4.45, 15.238], [3.959, -6.935, 15.543], [0.43, -1.782, 15.26], [6.634, -11.723, 15.546], [10.709, -17.256, 17.336], [8.591, -16.048, 17.217], [6.512, -14.863, 17.515], [12.806, -18.455, 17.158], [10.746, -14.831, 17.245], [8.613, -13.667, 17.528], [6.54, -12.462, 17.443], [12.787, -16.071, 17.506], [10.71, -12.47, 17.547], [8.664, -11.289, 17.564], [6.516, -10.083, 17.505], [12.858, -13.699, 17.543], [10.66, -19.61, 17.504], [8.559, -18.488, 17.185], [6.487, -17.247, 17.553], [12.762, -20.863, 17.452], [11.43, -18.451, 19.502], [9.294, -17.288, 19.38], [7.234, -16.077, 19.556], [13.493, -19.662, 19.503], [11.406, -16.081, 19.517], [9.339, -14.918, 19.477], [7.224, -13.689, 19.57], [13.526, -17.296, 19.5], [11.436, -13.71, 19.557], [9.35, -12.505, 19.608], [7.24, -11.31, 19.581], [13.548, -14.897, 19.59], [11.397, -20.848, 19.574], [9.294, -19.642, 19.572], [7.209, -18.475, 19.547], [13.49, -22.041, 19.587], [12.13, -19.674, 21.655], [10.03, -18.48, 21.655], [7.93, -17.287, 21.655], [5.83, -16.093, 21.655], [12.148, -17.287, 21.655], [10.049, -16.093, 21.655], [7.949, -14.899, 21.655], [5.849, -13.706, 21.655], [12.168, -14.899, 21.655], [10.068, -13.706, 21.655], [7.968, -12.512, 21.655], [5.868, -11.319, 21.655], [12.186, -12.512, 21.655], [10.087, -11.319, 21.655], [7.987, -10.125, 21.655], [5.887, -8.931, 21.655], [10.742, -17.287, 23.711], [8.642, -16.093, 23.711], [6.542, -14.9, 23.711], [12.842, -18.48, 23.711], [10.761, -14.9, 23.711], [8.661, -13.706, 23.711], [6.561, -12.512, 23.711], [12.861, -16.093, 23.711], [10.78, -12.512, 23.711], [8.68, -11.319, 23.711], [6.58, -10.125, 23.711], [12.88, -13.706, 23.711], [10.723, -19.674, 23.711], [8.623, -18.48, 23.711], [6.523, -17.287, 23.711], [12.823, -20.868, 23.711]]}, "structure_relaxed_by_DFT": {"cell_angstrom": [[-0.076, -9.549, 0.0], [8.4, -4.774, 0.0], [0.0, 0.0, 29.211]], "elements": ["O", "O", "O", "O", "O", "O", "Mo", "Mo", "Mo", "Mo", "Mo", "Mo", "O", "O", "O", "O", "O", "O", "O", "O", "O", "O", "O", "O", "Mo", "Mo", "Mo", "Mo", "Mo", "Mo", "O", "O", "O", "O", "O", "O", "O", "O", "O", "O", "O", "O", "Mo", "Mo", "Mo", "Mo", "Mo", "Mo", "O", "O", "O", "O", "O", "O", "O", "O", "O", "O", "O", "O", "Mo", "Mo", "Mo", "Mo", "Mo", "Mo", "O", "O", "O", "O", "O", "O", "Cu", "Cu", "Cu", "Cu", "Cu", "Cu", "Cu", "Cu", "Cu", "Cu", "Cu", "Cu", "Cu", "Cu", "Cu", "Cu", "Cu", "Cu", "Cu", "Cu", "Cu", "Cu", "Cu", "Cu", "Cu", "Cu", "Cu", "Cu", "Cu", "Cu", "Cu", "Cu", "Cu", "Cu", "Cu", "Cu", "Cu", "Cu", "Cu", "Cu", "Cu", "Cu", "Cu", "Cu", "Cu", "Cu", "Cu", "Cu", "Cu", "Cu", "Cu", "Cu", "Cu", "Cu", "Cu", "Cu", "Cu", "Cu", "Cu", "Cu", "Cu", "Cu", "Cu", "Cu"], "positions_angstrom": [[4.262, -11.894, 5.5], [1.488, -7.12, 5.5], [7.113, -7.12, 5.5], [4.842, -9.082, 5.949], [2.067, -4.307, 5.949], [7.616, -13.856, 5.949], [0.717, -8.257, 6.766], [6.342, -8.257, 6.766], [3.568, -3.482, 6.766], [4.694, -10.72, 6.934], [1.92, -5.946, 6.934], [7.545, -5.946, 6.934], [0.892, -0.58, 7.657], [6.441, -10.129, 7.657], [3.667, -5.354, 7.657], [2.376, -7.668, 7.828], [8.002, -7.668, 7.828], [5.151, -12.443, 7.828], [2.436, -2.933, 8.226], [7.986, -12.482, 8.226], [5.211, -7.707, 8.226], [3.534, -10.074, 8.269], [0.76, -5.299, 8.269], [6.385, -5.299, 8.269], [1.974, -1.298, 9.26], [7.523, -10.847, 9.26], [4.749, -6.073, 9.26], [3.581, -8.239, 9.29], [0.807, -3.465, 9.29], [6.356, -13.014, 9.29], [1.909, -9.022, 10.223], [7.534, -9.022, 10.223], [4.76, -4.247, 10.223], [3.154, -6.62, 10.324], [0.379, -1.846, 10.324], [5.928, -11.395, 10.324], [3.184, -1.832, 10.684], [0.329, -6.614, 10.68], [5.954, -6.625, 10.677], [4.706, -9.014, 10.75], [1.932, -4.24, 10.751], [7.486, -13.789, 10.744], [0.785, -8.255, 11.68], [6.408, -8.268, 11.68], [3.634, -3.472, 11.676], [4.703, -10.825, 11.762], [1.916, -6.062, 11.755], [7.55, -6.069, 11.741], [0.885, -0.559, 12.579], [6.413, -10.096, 12.643], [3.646, -5.336, 12.583], [2.39, -7.728, 12.737], [8.055, -7.744, 12.667], [5.191, -12.507, 12.693], [2.476, -2.972, 13.165], [8.015, -12.48, 13.16], [5.22, -7.747, 13.17], [3.636, -10.088, 13.3], [0.836, -5.337, 13.285], [6.487, -5.332, 13.237], [1.938, -1.272, 14.051], [7.495, -10.817, 14.117], [4.721, -6.033, 14.02], [3.58, -8.174, 14.212], [0.799, -3.416, 14.166], [6.376, -12.97, 14.15], [1.757, -9.02, 14.988], [7.434, -8.921, 14.971], [4.786, -4.293, 14.923], [3.03, -6.379, 15.038], [0.177, -1.658, 14.859], [5.741, -11.314, 15.081], [10.524, -17.192, 16.597], [8.4, -15.99, 16.757], [6.332, -14.808, 16.635], [12.611, -18.378, 16.767], [10.595, -14.803, 16.69], [8.436, -13.58, 16.262], [6.422, -12.43, 16.789], [12.645, -15.993, 16.484], [10.57, -12.432, 16.814], [8.492, -11.262, 16.758], [6.382, -10.035, 16.811], [12.704, -13.632, 16.776], [10.488, -19.582, 16.482], [8.427, -18.425, 16.715], [6.259, -17.218, 16.228], [12.648, -20.827, 16.736], [11.268, -18.41, 18.776], [9.176, -17.204, 18.794], [7.067, -16.03, 18.756], [13.378, -19.599, 18.802], [11.31, -16.023, 18.709], [9.198, -14.818, 18.764], [7.116, -13.648, 18.756], [13.396, -17.214, 18.793], [11.318, -13.633, 18.842], [9.212, -12.453, 18.818], [7.121, -11.239, 18.859], [13.414, -14.841, 18.82], [11.259, -20.784, 18.803], [9.173, -19.597, 18.778], [7.058, -18.392, 18.789], [13.379, -21.987, 18.791], [11.994, -19.603, 20.905], [9.894, -18.41, 20.905], [7.794, -17.216, 20.905], [5.694, -16.022, 20.905], [12.013, -17.216, 20.905], [9.913, -16.022, 20.905], [7.813, -14.829, 20.905], [5.713, -13.635, 20.905], [12.032, -14.829, 20.905], [9.932, -13.635, 20.905], [7.832, -12.441, 20.905], [5.732, -11.248, 20.905], [12.051, -12.441, 20.905], [9.951, -11.248, 20.905], [7.851, -10.054, 20.905], [5.751, -8.861, 20.905], [10.607, -17.216, 22.961], [8.507, -16.022, 22.961], [6.407, -14.829, 22.961], [12.707, -18.41, 22.961], [10.626, -14.829, 22.961], [8.526, -13.635, 22.961], [6.426, -12.441, 22.961], [12.726, -16.022, 22.961], [10.645, -12.441, 22.961], [8.545, -11.248, 22.961], [6.445, -10.054, 22.961], [12.745, -13.635, 22.961], [10.588, -19.603, 22.961], [8.488, -18.41, 22.961], [6.388, -17.216, 22.961], [12.688, -20.797, 22.961]]}, "run_times": ["search of a film's placings with PET-MAD (136 atoms): 184 s on 16 vCPUs (AMD EPYC).", "r²SCAN+rVV10 relaxation of a slab, 6 runs (64 to 136 atoms): 45 to 1,984 s each on 16 vCPUs (AMD EPYC)."]}